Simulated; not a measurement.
{"formula": "CuP2", "space_group": "P2_1/c", "property": "relaxed structure and ground state", "method": {"name": "LAK", "program": "VASP 6.6.1", "in_general": "The crystal is relaxed with density functional theory in VASP, a plane-wave PAW code, using LAK, a meta-GGA functional, with spin. DFT starts from a learned potential's guess (PET-MAD or PET-OMat) where that lies near the starting structure, and from the starting structure too where the guess goes far. A few collinear magnetic orders are tried wherever a moment survives, and the relaxation keeps the starting symmetry unless such an order lowers it. All this is at 0 K, for perfectly ordered crystals, without zero-point energy, spin–orbit coupling, a Hubbard U or long-range dispersion forces. VASP gives the energies, forces and stresses, and our own optimiser moves the atoms and the cell, with the stress corrected for the finite cutoff."}, "structure": {"cell": {"a": 5.846, "b": 4.868, "c": 7.636, "beta": 112.22}, "sites": [["Cu", "4e", 0.1467, 0.048, 0.4205], ["P", "4e", 0.2511, 0.7181, 0.7032], ["P", "4e", 0.4102, 0.1103, 0.0833]], "relaxed_in": "LAK", "starting_structure": "a measured one from the Crystallography Open Database", "before_relaxation": {"space_group": "P2_1/c", "cell": {"a": 5.802, "b": 4.807, "c": 7.525, "beta": 112.68}, "sites": [["Cu", "4e", 0.1435, 0.0395, 0.4158], ["P", "4e", 0.2493, 0.7212, 0.6989], ["P", "4e", 0.4066, 0.1147, 0.0805]]}}, "values": {"volume_Å3_per_atom": 16.77, "density_g_per_cm3": 4.14, "formation_energy_eV_per_atom": -0.161, "band_gap_eV": 1.25, "least_direct_gap_eV": 1.27, "magnetic_order": "none"}, "measured": ["Measured at an unlisted temperature: a = 5.802 Å, b = 4.807 Å, c = 7.525 Å and β = 112.68° (Acta Chemica Scandinavica 19, 229, 1965; COD 1541349). The relaxed volume is 3.9% larger. In the measured cell, the relaxed fractional coordinates put every atom within 0.06 Å of its measured place."], "notes_on_the_results": {"notes": ["Relaxed CuP₂: space group P2_1/c, 12 atoms in the primitive cell, 16.77 Å³ per atom, 4.14 g/cm³", "Neighbours: Cu has 4 P at 2.29 to 2.57 Å and 1 Cu at 2.49 Å [CuP₄, with angles of 96 to 120°]. P1 has 2 P at 2.20 and 2.21 Å and 3 Cu (1 at 2.36, 1 at 2.44 and 1 at 2.57 Å). P2 has 3 P (1 at 2.20 and 2 at 2.21 Å) and 1 Cu at 2.29 Å.", "Formation energy: −0.161 eV per atom, from fcc Cu (space group Fm-3m) and black P (space group Cmce; measured enthalpies start from red P or else from white P, which lies higher).", "Magnetism: no moments survive from a start with parallel spins.", "Band gap (LAK): 1.25 eV, indirect, from a point near k = (0, 0, 0.17) to a point near k = (0.07, 0, 0.19). At their nearest, the two edges' k-points lie 0.10 Å⁻¹ apart. The least direct gap is 1.27 eV, at a point near k = (0, 0, 0.18). Here k is in the reciprocal axes of the conventional cell."]}, "run_times": {"this_calculation": ["VASP, LAK single point, 2 runs (12 atoms): 87 s (24 k-points, spin-polarised, light settings) and 2.3 min (96 k-points) on 4 vCPUs (AMD EPYC).", "The learned potential PET-OMat, finite-difference Hessian to precondition DFT's relaxation, 2 runs (12 atoms): 9 to 12 s each on 4 vCPUs.", "VASP, LAK relaxation, 2 runs (12 atoms, 6 steps): 2.3 min (24 k-points) and 5.2 min (96 k-points) on 16 vCPUs (AMD EPYC).", "VASP, LAK single point with band energies (12 atoms, 48 k-points, bands at 229 k-points): 5.8 min on 16 vCPUs (Intel Xeon).", "Together these used 3.8 vCPU-hours."]}}